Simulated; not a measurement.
{"material": "amorphous Bi₆₁Zr₃₁Ba₈ oxide", "nominal_atomic_percent": {"Ba": 3.06, "Bi": 23.33, "O": 61.76, "Zr": 11.85}, "how_its_cells_were_made": "The learned potential PET-MAD-S 1.6 cooled 6 melts of about 101 atoms (starting temperature 4000 to 4400 K) at 87 to 96 K/ps, with its pressure corrected to DFT's, to 45% of their starting temperature, and then to 300 K in a few ps. VASP, in r²SCAN+rVV10 without spin, then relaxed each glass's atoms and volume at 0 K. Springs kept the hot anions from pairing. So fast a quench leaves more disorder than a real glass has, and the composition may really crystallise or unmix.", "cell": "Number 2 of 6. One cell's values scatter about the glass's.", "atoms_in_the_cell": {"Ba": 3, "Bi": 24, "O": 63, "Zr": 12}, "structure": {"method": "A learned potential's quench, last relaxed in r²SCAN+rVV10 by our DFT code.", "cubic_cell_side_angstrom": 11.961, "positions_angstrom": {"Ba": [[10.02, 11.74, 6.15], [1.46, 6.91, 0.21], [8.82, 5.54, 6.56]], "Bi": [[3.17, 5.71, 4.48], [11.84, 10.13, 3.02], [4.3, 0.33, 10.5], [2.19, 0.41, 1.4], [0.02, 8.18, 6.33], [3.99, 9.71, 2.06], [11.94, 2.09, 3.64], [8.94, 6.86, 11.52], [8.77, 5.09, 2.72], [10.82, 9.45, 10.13], [2.51, 6.32, 8.27], [5.55, 6.69, 1.28], [10.8, 3.63, 0.23], [5.56, 8.78, 10.54], [4.83, 8.89, 7.17], [4.08, 2.81, 7.89], [7.09, 2.85, 4.94], [1.82, 11.42, 6.06], [3.83, 1.93, 4.43], [2.2, 9.84, 9.05], [8.27, 11.7, 10.68], [6.44, 11.93, 7.83], [0.64, 3.2, 6.93], [8.16, 9.33, 1.93]], "O": [[4.54, 4.81, 8.34], [4.09, 2.18, 1.21], [3.78, 0.05, 2.8], [1.81, 2.39, 2.62], [6.35, 11.11, 9.82], [6.54, 8.44, 8.66], [1.96, 9.99, 1.65], [7.68, 10.61, 6.89], [10.92, 1.62, 8.22], [0.36, 7.53, 4.29], [3.7, 3.1, 10.4], [10.2, 2.02, 1.62], [0.59, 4.05, 4.69], [6.59, 8.66, 3.18], [4.64, 7.18, 5.95], [0.8, 11.28, 7.91], [9.06, 2.2, 10.74], [4.02, 8.01, 0.67], [11.08, 4.88, 2.02], [10.01, 8.8, 11.93], [2.83, 5.67, 10.26], [4.53, 11.19, 0.45], [5.82, 6.65, 10.9], [0.75, 0.07, 2.97], [2.55, 9.44, 6.91], [7.44, 7.77, 6.19], [8.71, 4.54, 0.33], [8.14, 0.77, 8.79], [6.38, 1.18, 11.64], [10.01, 5.7, 4.33], [9.88, 4.46, 8.82], [6.51, 3.82, 10.34], [10.06, 9.08, 6.51], [4.41, 4.98, 0.6], [7.34, 11.52, 1.93], [3.83, 8.01, 8.83], [7.05, 8.8, 0.23], [2.06, 11.8, 10.45], [8.25, 2.87, 6.92], [0.29, 10.36, 5.11], [5.34, 2.33, 6.09], [9.56, 7.41, 8.79], [7.34, 2.28, 1.79], [0.55, 1.32, 5.64], [4.54, 6.8, 3.32], [8.76, 6.97, 1.76], [1.78, 2.15, 8.6], [2.74, 3.49, 6.41], [0.42, 2.21, 10.92], [10.97, 6.14, 11.1], [0.84, 7.43, 9.16], [4.02, 10.92, 8.74], [7.13, 5.64, 4.25], [8.96, 10.04, 9.36], [10.97, 11.53, 10.51], [5.76, 1.51, 3.68], [4.03, 3.92, 3.6], [1.97, 5.56, 2.65], [8.61, 1.41, 4.46], [10.02, 11.32, 3.2], [0.81, 4.67, 8.9], [11.36, 6.18, 6.92], [1.56, 4.23, 0.29]], "Zr": [[3.01, 3.87, 1.65], [11.17, 6.07, 9.01], [8.39, 8.8, 7.7], [11.91, 5.64, 3.7], [1.79, 3.6, 10.32], [9.25, 2.59, 8.64], [6.26, 7.31, 4.62], [8.82, 0.87, 2.57], [4.85, 4.93, 10.4], [5.65, 0.9, 1.65], [0.4, 0.73, 9.59], [7.51, 2.92, 11.75]]}}, "density": {"method": "The volume that VASP's r²SCAN+rVV10 gave after the learned potential's quench.", "known_error": "It was 4% from the measured density (root mean square) in 45 oxide glasses and dense films.", "g_per_cm3": 7.31}, "thermal_conductivity": {"method": "Calculated by the harmonic theory of Allen and Feldman, in r²SCAN+rVV10 without spin, by our plane-wave PAW DFT code. That relaxed the cell's atoms again at its volume, to 0.003 eV/Å, and found its force constants by perturbation theory, at 500 eV and Γ. They were interpolated to 4×4×4 wavevectors, with the long-ranged forces of the Born charges. A mode's diffusivity sums its couplings to the others by the heat flux, and we gave that sum's delta function a Gaussian's standard deviation of 0.81 meV, which is four spacings of the lower half of the modes. The modes have Bose–Einstein statistics, and the structure is frozen at every temperature. Anharmonicity, the long free paths of sound waves, any electrons' heat and a film's interfaces are left out.", "known_error": "It usually reads low, and it failed its check on films. For about 55 bulk oxide glasses at room temperature, it gave a median 0.8 of the measured value, and 0.65 to 1.1 for eight in ten. About a quarter of those were measured as diffusivities, which we multiplied by our own heat capacities. For 19 oxide and nitride films the median was 0.8 too, but that range was 0.5 to 1.6, and it predicted the changes between one laboratory's films no better than assuming none. In–Zn and In–Ga–Zn oxides read 0.45 to 0.75, and no oxide of Hf or Zr could be checked. Other temperatures are nearly unchecked, and the cold values can be much lower still, as Si₃N₄'s was at 100 K.", "at_300_k_w_per_m_k": 0.56, "along_x_y_and_z_at_300_k_w_per_m_k": [0.553, 0.574, 0.552], "by_temperature_w_per_m_k": {"100 K": 0.303, "150 K": 0.405, "200 K": 0.477, "250 K": 0.526, "300 K": 0.56, "400 K": 0.6, "500 K": 0.621, "600 K": 0.634}}, "dielectric_response": {"method": "Perturbation theory in r²SCAN+rVV10 by our DFT code, on a shifted 2×2×2 mesh, with the ions' part from the harmonic modes at Γ. One soft mode can dominate that part in a cell.", "known_error": "These weren't themselves checked against measurements. In 356 oxide cells both constants were a median 2% above those of a method in VASP, whose static constant erred by about 25% against measured oxides. That one was 1.6 to 1.8 times too high for five of nine films with much La or Zr, and only 0.4 to 0.6 of the four highest measured constants, those of Nb₂O₅, SrTa₂O₆, LaLuO₃ and a bismuth borate.", "electronic_dielectric_constant": 4.9, "static_dielectric_constant": 32.1, "mean_born_charges_e": {"Ba": 2.82, "Bi": 3.98, "O": -2.65, "Zr": 5.26}}, "run_times": ["r²SCAN+rVV10 relaxation, perturbation theory with a field and Allen–Feldman sums in our DFT code (102 atoms): 824 s on 16 vCPUs (AMD EPYC)."]}